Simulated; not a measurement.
{"series": "A molecule breaks one of its bonds on a bare surface (the surface: bare Cu(110))", "what_changes": "the etchant", "about": "These values are gathered from the members' own records, and the series may have further members that aren't given here. A pair of members is compared in the methods that have both. The methods disagree on it if two put it in opposite orders, each by more than any stated margin, and it's otherwise too close to tell if one is within that margin. Signs are counted likewise. A percentage is null where the mean size is within the margin. Agreement between methods doesn't show that they're right.", "quantities": [{"quantity": "the barrier from the lowest earlier minimum on the surface to the saddle, in eV", "methods_and_checks": ["Plane-wave PAW DFT on slabs in the DFT code, with no zero-point terms. A learned potential proposed the structures, r²SCAN+rVV10 converged them, and any other method is a single point on those. This sort of step hasn't been checked against measurements. Where 17 saddles from the same search were set against experiments, mostly for small molecules on silicon and metals, r²SCAN+rVV10's energy from the gas was off by 0.38 eV on average (70% of their mean size), and too low in 16. In a related check of 14 measured bonds of H, O, Cl and I atoms to metals, r²SCAN+rVV10 overbound by a mean 12% (28% in the four with a halogen), where RPBE erred by 5%. RPBE has no dispersion term, so can put a state that dispersion binds, as it does a large adsorbed molecule, far too high. The methods' agreement is therefore also counted without it."], "members": [{"member": "CCl₄", "note": "A path with no barrier was found. "}, {"member": "CF₄", "r²SCAN+rVV10": 1.52, "rev-vdW-DF2": 1.48, "RPBE": 1.61}, {"member": "CHF₃", "r²SCAN+rVV10": 1.4, "rev-vdW-DF2": 1.39, "RPBE": 1.49}, {"member": "CH₃Cl", "note": "Its own record lists a doubt.", "r²SCAN+rVV10": 0.66, "rev-vdW-DF2": 0.71, "RPBE": 0.87}, {"member": "CH₃F", "note": "Its own record lists a doubt.", "r²SCAN+rVV10": 1.13, "rev-vdW-DF2": 1.23, "RPBE": 1.33}, {"member": "Cl₂", "note": "A path with no barrier was found."}, {"member": "HBr", "note": "A path with no barrier was found."}, {"member": "HCl", "note": "A path with no barrier was found."}, {"member": "HF", "r²SCAN+rVV10": 0.38, "rev-vdW-DF2": 0.43, "RPBE": 0.59}, {"member": "NF₃", "r²SCAN+rVV10": 0.08, "rev-vdW-DF2": 0.06, "RPBE": 0.13}, {"member": "SF₆", "note": "Its own record lists a doubt. Its path leads to 2 F (each on 2 Cu) + SF₄ (on 1 Cu), in a form 1.57 eV above the lowest product found in r²SCAN+rVV10 (one with other fragments). The barrier to that one wasn't calculated.", "r²SCAN+rVV10": 0.15, "rev-vdW-DF2": 0.01, "RPBE": 0.2}, {"member": "XeF₂", "note": "A path with no barrier was found."}], "agreement": {"margin": 0.03, "all methods but RPBE": {"on_each_member's_sign": {"agree": 6, "disagree": 0, "too_close_to_tell": 1}, "on_each_pair's_order": {"agree": 20, "disagree": 1}}, "all methods": {"on_each_member's_sign": {"agree": 6, "disagree": 0, "too_close_to_tell": 1}, "on_each_pair's_order": {"agree": 20, "disagree": 1}}, "rev-vdW-DF2 against r²SCAN+rVV10": {"on_each_member's_sign": {"agree": 6, "disagree": 0, "too_close_to_tell": 1}, "on_each_pair's_order": {"agree": 20, "disagree": 1}, "mean_difference": -0.00143, "mean_absolute_difference_as_percent_of_the_mean_size": 7.7, "mean_absolute_difference_in_changes_between_members_as_percent_of_their_mean_size": 12.8}, "RPBE against r²SCAN+rVV10": {"on_each_member's_sign": {"agree": 7, "disagree": 0}, "on_each_pair's_order": {"agree": 21, "disagree": 0}, "mean_difference": 0.129, "mean_absolute_difference_as_percent_of_the_mean_size": 16.9, "mean_absolute_difference_in_changes_between_members_as_percent_of_their_mean_size": 12.0}}}, {"quantity": "the largest rise on the whole way from the reactants to the products, any desorption included, in eV", "methods_and_checks": ["Plane-wave PAW DFT on slabs in the DFT code, with no zero-point terms. A learned potential proposed the structures, r²SCAN+rVV10 converged them, and any other method is a single point on those. This sort of step hasn't been checked against measurements. Where 17 saddles from the same search were set against experiments, mostly for small molecules on silicon and metals, r²SCAN+rVV10's energy from the gas was off by 0.38 eV on average (70% of their mean size), and too low in 16. In a related check of 14 measured bonds of H, O, Cl and I atoms to metals, r²SCAN+rVV10 overbound by a mean 12% (28% in the four with a halogen), where RPBE erred by 5%. RPBE has no dispersion term, so can put a state that dispersion binds, as it does a large adsorbed molecule, far too high. The methods' agreement is therefore also counted without it."], "members": [{"member": "CCl₄", "note": "No saddle was found. Its own record lists a doubt. ", "r²SCAN+rVV10": 0.0}, {"member": "CF₄", "r²SCAN+rVV10": 1.52, "rev-vdW-DF2": 1.48, "RPBE": 1.78}, {"member": "CHF₃", "r²SCAN+rVV10": 1.4, "rev-vdW-DF2": 1.39, "RPBE": 1.72}, {"member": "CH₃Cl", "note": "Its own record lists a doubt.", "r²SCAN+rVV10": 0.66, "rev-vdW-DF2": 0.71, "RPBE": 1.06}, {"member": "CH₃F", "note": "Its own record lists a doubt.", "r²SCAN+rVV10": 1.13, "rev-vdW-DF2": 1.23, "RPBE": 1.5}, {"member": "Cl₂", "note": "No saddle was found.", "r²SCAN+rVV10": 0.0}, {"member": "HBr", "note": "No saddle was found.", "r²SCAN+rVV10": 0.0}, {"member": "HCl", "note": "No saddle was found.", "r²SCAN+rVV10": 0.0}, {"member": "HF", "r²SCAN+rVV10": 0.38, "rev-vdW-DF2": 0.43, "RPBE": 0.59}, {"member": "NF₃", "r²SCAN+rVV10": 0.08, "rev-vdW-DF2": 0.06, "RPBE": 0.45}, {"member": "SF₆", "note": "Its own record lists a doubt. Its path leads to 2 F (each on 2 Cu) + SF₄ (on 1 Cu), in a form 1.57 eV above the lowest product found in r²SCAN+rVV10 (one with other fragments). The barrier to that one wasn't calculated.", "r²SCAN+rVV10": 0.15, "rev-vdW-DF2": 0.01, "RPBE": 0.4}, {"member": "XeF₂", "note": "No saddle was found. Its path starts with one bond already parted, for which no saddle was located.", "r²SCAN+rVV10": 0.0}], "agreement": {"margin": 0.03, "all methods but RPBE": {"on_each_member's_sign": {"agree": 6, "disagree": 0, "too_close_to_tell": 1}, "on_each_pair's_order": {"agree": 20, "disagree": 1}}, "all methods": {"on_each_member's_sign": {"agree": 6, "disagree": 0, "too_close_to_tell": 1}, "on_each_pair's_order": {"agree": 20, "disagree": 1}}, "rev-vdW-DF2 against r²SCAN+rVV10": {"on_each_member's_sign": {"agree": 6, "disagree": 0, "too_close_to_tell": 1}, "on_each_pair's_order": {"agree": 20, "disagree": 1}, "mean_difference": -0.00143, "mean_absolute_difference_as_percent_of_the_mean_size": 7.7, "mean_absolute_difference_in_changes_between_members_as_percent_of_their_mean_size": 12.8}, "RPBE against r²SCAN+rVV10": {"on_each_member's_sign": {"agree": 7, "disagree": 0}, "on_each_pair's_order": {"agree": 20, "disagree": 1}, "mean_difference": 0.311, "mean_absolute_difference_as_percent_of_the_mean_size": 41.0, "mean_absolute_difference_in_changes_between_members_as_percent_of_their_mean_size": 12.2}}}, {"quantity": "the saddle's energy from the gas, in eV"}, {"quantity": "the reaction energy, in eV", "methods_and_checks": ["Plane-wave PAW DFT on slabs in the DFT code, with no zero-point terms. A learned potential proposed the structures, r²SCAN+rVV10 converged them, and any other method is a single point on those. This sort of step hasn't been checked against measurements. Where 17 saddles from the same search were set against experiments, mostly for small molecules on silicon and metals, r²SCAN+rVV10's energy from the gas was off by 0.38 eV on average (70% of their mean size), and too low in 16. In a related check of 14 measured bonds of H, O, Cl and I atoms to metals, r²SCAN+rVV10 overbound by a mean 12% (28% in the four with a halogen), where RPBE erred by 5%. RPBE has no dispersion term, so can put a state that dispersion binds, as it does a large adsorbed molecule, far too high. The methods' agreement is therefore also counted without it. A member's note names its product. In a plain one just one of the gas's bonds has parted, no halogen has taken the site of one of the surface's anions, and no two of those have bonded. A product that has reacted further can lie far lower, and so doesn't compare with plain ones."], "members": [{"member": "CCl₄", "note": "Its own record lists a doubt. Its path ends as CCl₂ (on 2 Cu) + 2 Cl (each on 2 Cu), where the CCl₂ is held only through its Cl, with no bond from its C to the surface. It's to the lowest product found, which is at another bond or site than the path. The path's own is -2.96 eV in r²SCAN+rVV10. The lowest product found with no other bond of the gas parted is CCl₃ (on 3 Cu) + Cl (on 2 Cu).", "r²SCAN+rVV10": -3.47, "rev-vdW-DF2": -2.72, "RPBE": -1.49}, {"member": "CF₄", "note": "Its path ends as CF₃ (on 2 Cu) + F (on 2 Cu).", "r²SCAN+rVV10": -0.81, "rev-vdW-DF2": -0.42, "RPBE": 0.21}, {"member": "CHF₃", "note": "Its path ends as CHF₂ (on 2 Cu) + F (on 2 Cu).", "r²SCAN+rVV10": -0.67, "rev-vdW-DF2": -0.26, "RPBE": 0.37}, {"member": "CH₃Cl", "note": "Its own record lists a doubt. Its path ends as CH₃ (on 2 Cu) + Cl (on 2 Cu).", "r²SCAN+rVV10": -2.23, "rev-vdW-DF2": -1.71, "RPBE": -0.98}, {"member": "CH₃F", "note": "Its own record lists a doubt. Its path ends as CH₃ (on 2 Cu) + F (on 2 Cu). It's to the lowest product found, which is at another bond or site than the path. The path's own is -1.35 eV in r²SCAN+rVV10. The lowest product found with no other bond of the gas parted is another form of CH₃ (on 2 Cu) + F (on 2 Cu).", "r²SCAN+rVV10": -1.59, "rev-vdW-DF2": -1.11, "RPBE": -0.55}, {"member": "Cl₂", "note": "Its path ends as 2 Cl (each on 2 Cu).", "r²SCAN+rVV10": -5.13, "rev-vdW-DF2": -4.39, "RPBE": -3.7}, {"member": "HBr", "note": "Its path ends as Br (on 2 Cu) + H (on 3 Cu).", "r²SCAN+rVV10": -2.16, "rev-vdW-DF2": -1.71, "RPBE": -1.18}, {"member": "HCl", "note": "Its path ends as Cl (on 2 Cu) + H (on 3 Cu).", "r²SCAN+rVV10": -1.91, "rev-vdW-DF2": -1.48, "RPBE": -0.97}, {"member": "HF", "note": "Its path ends as F (on 2 Cu) + H (on 3 Cu).", "r²SCAN+rVV10": -1.02, "rev-vdW-DF2": -0.61, "RPBE": -0.23}, {"member": "NF₃", "note": "Its path ends as F (on 2 Cu) + NF₂ (on 2 Cu). It's to the lowest product found, which is at another bond or site than the path. The path's own is -2.95 eV in r²SCAN+rVV10. The lowest product found with no other bond of the gas parted is another form of F (on 2 Cu) + NF₂ (on 2 Cu).", "r²SCAN+rVV10": -3.35, "rev-vdW-DF2": -2.83, "RPBE": -2.13}, {"member": "SF₆", "note": "Its own record lists a doubt. The value isn't for a plain product, since three of the gas's bonds have parted. A separate search gave no usable product with just one of the gas's bonds parted. Its path ends as 2 F (each on 2 Cu) + SF₄ (on 1 Cu), where S73–F77 is stretched by over a fifth, where the SF₄ is held only through its F, with no bond from its S to the surface. It's to the lowest product found, which has other fragments than the path's end. The path's own is -3.18 eV in r²SCAN+rVV10. The lowest product found in which three of the gas's bonds have parted is 3 F (each on 2 Cu) + SF₃ (on 3 Cu).", "r²SCAN+rVV10": -4.75, "rev-vdW-DF2": -4.13, "RPBE": -3.13}, {"member": "XeF₂", "note": "Its path ends as F (on 2 Cu) + XeF (on 2 Cu). At another site the product's fragments didn't hold, but parted further as DFT relaxed them, for a reaction energy of -5.93 eV in r²SCAN+rVV10.", "r²SCAN+rVV10": -2.89, "rev-vdW-DF2": -2.35, "RPBE": -1.79}], "agreement": {"margin": 0.03, "all methods but RPBE": {"on_each_member's_sign": {"agree": 12, "disagree": 0}, "on_each_pair's_order": {"agree": 64, "disagree": 1, "too_close_to_tell": 1}}, "all methods": {"on_each_member's_sign": {"agree": 10, "disagree": 2}, "on_each_pair's_order": {"agree": 62, "disagree": 3, "too_close_to_tell": 1}}, "rev-vdW-DF2 against r²SCAN+rVV10": {"on_each_member's_sign": {"agree": 12, "disagree": 0}, "on_each_pair's_order": {"agree": 64, "disagree": 1, "too_close_to_tell": 1}, "mean_difference": 0.522, "mean_absolute_difference_as_percent_of_the_mean_size": 20.9, "mean_absolute_difference_in_changes_between_members_as_percent_of_their_mean_size": 8.1}, "RPBE against r²SCAN+rVV10": {"on_each_member's_sign": {"agree": 10, "disagree": 2}, "on_each_pair's_order": {"agree": 62, "disagree": 3, "too_close_to_tell": 1}, "mean_difference": 1.2, "mean_absolute_difference_as_percent_of_the_mean_size": 48.1, "mean_absolute_difference_in_changes_between_members_as_percent_of_their_mean_size": 21.2}}}, {"quantity": "the adsorption energy, in eV", "methods_and_checks": ["Plane-wave PAW DFT on slabs in the DFT code, with no zero-point terms. A learned potential proposed the structures, r²SCAN+rVV10 converged them, and any other method is a single point on those. This sort of step hasn't been checked against measurements. Where 17 saddles from the same search were set against experiments, mostly for small molecules on silicon and metals, r²SCAN+rVV10's energy from the gas was off by 0.38 eV on average (70% of their mean size), and too low in 16. In a related check of 14 measured bonds of H, O, Cl and I atoms to metals, r²SCAN+rVV10 overbound by a mean 12% (28% in the four with a halogen), where RPBE erred by 5%. RPBE has no dispersion term, so can put a state that dispersion binds, as it does a large adsorbed molecule, far too high. The methods' agreement is therefore also counted without it."], "members": [{"member": "CF₄", "r²SCAN+rVV10": -0.22, "rev-vdW-DF2": -0.11, "RPBE": 0.17}, {"member": "CHF₃", "r²SCAN+rVV10": -0.27, "rev-vdW-DF2": -0.13, "RPBE": 0.23}, {"member": "CH₃Cl", "note": "Its own record lists a doubt.", "r²SCAN+rVV10": -0.61, "rev-vdW-DF2": -0.42, "RPBE": 0.19}, {"member": "CH₃F", "note": "Its own record lists a doubt.", "r²SCAN+rVV10": -0.35, "rev-vdW-DF2": -0.2, "RPBE": 0.17}, {"member": "HCl", "r²SCAN+rVV10": -0.42, "rev-vdW-DF2": -0.29, "RPBE": 0.13}, {"member": "HF", "r²SCAN+rVV10": -0.35, "rev-vdW-DF2": -0.22, "RPBE": 0.01}, {"member": "NF₃", "r²SCAN+rVV10": -0.36, "rev-vdW-DF2": -0.17, "RPBE": 0.33}, {"member": "SF₆", "note": "Its own record lists a doubt.", "r²SCAN+rVV10": -0.28, "rev-vdW-DF2": -0.17, "RPBE": 0.2}], "agreement": {"margin": 0.03, "all methods but RPBE": {"on_each_member's_sign": {"agree": 8, "disagree": 0}, "on_each_pair's_order": {"agree": 21, "disagree": 0, "too_close_to_tell": 7}}, "all methods": {"on_each_member's_sign": {"agree": 0, "disagree": 7, "too_close_to_tell": 1}, "on_each_pair's_order": {"agree": 11, "disagree": 7, "too_close_to_tell": 10}}, "rev-vdW-DF2 against r²SCAN+rVV10": {"on_each_member's_sign": {"agree": 8, "disagree": 0}, "on_each_pair's_order": {"agree": 21, "disagree": 0, "too_close_to_tell": 7}, "mean_difference": 0.144, "mean_absolute_difference_as_percent_of_the_mean_size": 40.2, "mean_absolute_difference_in_changes_between_members_as_percent_of_their_mean_size": 27.7}, "RPBE against r²SCAN+rVV10": {"on_each_member's_sign": {"agree": 0, "disagree": 7, "too_close_to_tell": 1}, "on_each_pair's_order": {"agree": 11, "disagree": 7, "too_close_to_tell": 10}, "mean_difference": 0.536, "mean_absolute_difference_as_percent_of_the_mean_size": 150.0, "mean_absolute_difference_in_changes_between_members_as_percent_of_their_mean_size": 129.3}}}]}